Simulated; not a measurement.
{"formula": "Pt3Si", "space_group": "Pnma", "property": "dilute substitutional solute", "of": {"solute": "Ag"}, "method": {"name": "r²SCAN supercell, relaxed in a fixed cell and corrected for its strain", "program": "dft", "known_error": "In pure non-magnetic metals, plain r²SCAN missed 22 measured heats of solution by 0.13 eV on average and up to 0.5, 32 changes of volume by 0.6 Å³ and up to 3.8, with transition metals' the worst, and 18 bindings with a vacancy by 0.07 eV and up to 0.2, and all three heats at saturation were 0.3 to 0.7 eV too high; no compound was checked."}, "notes": ["One atom of Ag took the place of one of Si or Pt in a supercell of 64 atoms that repeats every 11.0 Å, and the atoms were relaxed in the fixed cell. Each of three unlike sites was calculated.", "An element's sites are numbered in the order in which the structure lists them.", "The values leave out spin–orbit coupling."], "structure": {"cell": {"a": 5.656, "b": 7.574, "c": 5.54}, "sites": [["Pt", "4c", 0.0043, 0.25, 0.0796], ["Pt", "8d", 0.1807, 0.0482, 0.6867], ["Si", "4c", 0.4127, 0.25, -0.0023]], "relaxed_in": "r²SCAN", "starting_structure": "a calculated one from the Materials Project"}, "values": {"replaces": "Si", "heat_of_solution_from_its_element_eV": 0.42, "chemical_potential_of_the_replaced_atom_for_that_heat_from_its_element_eV": -2.41, "heat_of_solution_at_saturation_eV": 0.58, "change_of_volume_Å3_per_solute_atom": 4.6}, "ground_state": {"method": "r²SCAN", "program": "dft", "energy_above_hull_meV_per_atom": 72, "magnetic_order": "none"}, "notes_on_the_results": {"notes": ["Its heat of solution on Si is 0.42 eV, counted from fcc Ag (space group Fm-3m). By these energies the host lies above a mixture of other phases, and so can't grow in equilibrium. The conditions that those would set stand in for its growth, with a chemical potential, counted from the element at 0 K, of −2.41 eV for Si. The heat would be 0.71 eV on Pt2 and 0.79 eV on Pt1. At saturation the heat on Si is 0.58 eV, with chemical potentials, counted from the elements at 0 K, of −0.16 eV for Ag and −2.41 eV for Si, in equilibrium with elemental Pt, solid Pt₅Si₂ from our own calculations and solid PtAg from the Materials Project. That heat depends on how stable solid Pt₅Si₂ really is, for which only a predicted structure was used. The higher the heat at saturation, the less dissolves. The host lies 72 meV per atom above its competing phases of other formulas, and is taken as level with them for the chemical potentials, which is a convention: setting them by the host and some of those phases could move a heat by many times that much.", "With the Ag on Si, relaxing moves the nearest atoms: 8 Pt by 0.05 to 0.39 Å outwards. The Ag ends 0.25 Å off the site, and as nearest neighbours has 10 Pt at 2.61 to 3.06 Å. By the cell's stress and the host's bulk modulus, each atom of Ag would swell the crystal by 4.6 Å³, or 31% of a mean atom's volume. For the fixed cell's strain, 0.01 eV has been taken off its energy there. The Ag has next to no moment.", "On Pt2 the Ag would change the volume by +2.5 Å³, and has 3 Si at 2.57 to 2.73 Å and 10 Pt at 2.78 to 2.98 Å. On Pt1 it would change the volume by +2.2 Å³, and has 2 Si at 2.53 to 2.59 Å and 8 Pt at 2.77 to 2.95 Å.", "No site between the atoms was calculated. Each cell was relaxed again after the Ag had been pushed 0.3 Å off its place, so that no symmetry could hold it. That gained no more than 0.02 eV. A lower form may still have been missed. Zero-point motion and the entropy of vibrations are left out."]}, "run_times": {"this_property": ["Choice of a supercell: 3 s on 16 vCPUs (AMD EPYC).", "r²SCAN single point (16 atoms, 576 k-points): 18 s on 16 vCPUs (AMD EPYC).", "r²SCAN single point, 8 runs: from 17 s (16 atoms, 576 k-points) to 5.2 min (64 atoms, 144 k-points) on 16 vCPUs, summing to 16 min.", "r²SCAN relaxation in a fixed cell, 9 runs (64 atoms, 16 k-points): from 47 s (5 steps) to 77 s (4 steps) on 16 vCPUs (AMD EPYC), summing to 9.6 min.", "Together these used 6.9 vCPU-hours.", "Its runs, timed or not, include those on the perfect crystal, but not any shared ones behind its elements' energies and its competing phases."]}}